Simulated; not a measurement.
{"formula": "YCoTeO6", "space_group": "P-31c", "property": "phonon spectrum", "method": {"name": "harmonic phonons by finite displacements in r²SCAN+U", "program": "The DFT code for the forces and phonopy 4.13 for the interpolation, with our own scripts for the force constants and sums", "known_error": "In our tests of r²SCAN on insulators without moments, the highest optical frequency at Γ, without any longitudinal shift, was typically 1.3% from the measured one (91 crystals) and the entropy at 298 K 1.2% (62), with nine in ten within about 6 and 4%, but one soft polar mode was 30% too low."}, "notes": ["The force constants are from frozen waves at 4 distinct wavevectors, on a superlattice that is at least 10 Å across.", "The LO–TO splitting is from Born charges and ε∞ found by perturbation theory with r²SCAN+U.", "The sums over the modes are given whether or not the crystal survives to each temperature, and leave out anharmonicity and thermal expansion.", "An instability between the calculated wavevectors could be missed, as could a weak one to a uniform strain.", "The Debye temperature is that of a Debye spectrum with the same mean frequency, and can lie far from the usual one, which rests on the sound waves.", "The dispersion's lines are in the reciprocal axes of the conventional cell, and run from Γ up to the wave that doubles the primitive cell. A point with * is interpolated, which is least sure for the lowest branches, and can make a real mode imaginary. At ζ = 0 the longitudinal modes have their shift for that direction.", "The values leave out spin–orbit coupling.", "The remaining notes are on the crystal's structure and ground state.", "In a compound of low-spin Fe, Co or Ni without moments, the gap in r²SCAN+U can be too wide as well as too narrow."], "values": {"has_imaginary_modes": false, "highest_frequency_cm-1": 747, "optical_frequencies_at_gamma_cm-1": [102, 102, 141, 141, 147, 170, 170, 176, 238, 238, 243, 244, 245, 270, 270, 313, 335, 340, 340, 352, 352, 362, 384, 384, 389, 396, 396, 511, 511, 521, 521, 532, 532, 538, 538, 566, 571, 596, 600, 600, 602, 620, 620, 629, 687, 687, 699, 699, 732, 732, 747], "frequencies_at_zone_boundary_cm-1": {"A": [64, 64, 64, 64, 98, 98, 160, 160, 160, 160, 239, 239, 244, 244, 253, 253, 253, 253, 334, 334, 346, 346, 346, 346, 380, 380, 390, 390, 390, 390, 515, 515, 515, 515, 536, 536, 536, 536, 573, 573, 600, 600, 610, 610, 610, 610, 694, 694, 694, 694, 732, 732, 747, 747], "M": [68, 100, 101, 128, 139, 151, 154, 156, 171, 178, 180, 206, 215, 236, 264, 268, 268, 284, 303, 313, 313, 317, 327, 340, 344, 345, 398, 399, 402, 414, 514, 525, 533, 533, 535, 543, 543, 548, 548, 555, 616, 622, 631, 633, 635, 637, 655, 660, 686, 687, 715, 716, 735, 735], "L": [102, 102, 110, 110, 132, 132, 154, 154, 174, 174, 194, 194, 226, 226, 261, 261, 283, 283, 308, 308, 317, 317, 329, 329, 347, 347, 399, 399, 408, 408, 518, 518, 532, 532, 541, 541, 545, 545, 552, 552, 622, 622, 628, 628, 638, 638, 651, 651, 692, 692, 715, 715, 734, 734]}, "dispersion_cm-1": {"(ζ, 0, 0)": {"ζ = 0": [0, 0, 0, 102, 102, 141, 142, 147, 170, 176, 197, 238, 242, 243, 244, 245, 270, 270, 313, 335, 340, 352, 352, 357, 362, 384, 386, 389, 396, 396, 511, 521, 521, 532, 532, 538, 538, 566, 571, 581, 596, 600, 602, 620, 620, 629, 644, 687, 699, 699, 732, 732, 736, 747], "ζ = 1/4*": [58, 80, 95, 118, 130, 136, 151, 152, 167, 177, 183, 217, 221, 222, 250, 255, 272, 275, 309, 325, 331, 346, 347, 349, 355, 358, 390, 395, 398, 405, 516, 519, 529, 531, 533, 537, 542, 559, 562, 564, 612, 615, 619, 621, 627, 631, 650, 671, 694, 695, 723, 724, 737, 739], "ζ = 1/2": [68, 100, 101, 128, 139, 151, 154, 156, 171, 178, 180, 206, 215, 236, 264, 268, 268, 284, 303, 313, 313, 317, 327, 340, 344, 345, 398, 399, 402, 414, 514, 525, 533, 533, 535, 543, 543, 548, 548, 555, 616, 622, 631, 633, 635, 637, 655, 660, 686, 687, 715, 716, 735, 735]}, "(ζ, ζ, 0)": {"ζ = 0": [0, 0, 0, 102, 102, 141, 142, 147, 170, 176, 197, 238, 242, 243, 244, 245, 270, 270, 313, 335, 340, 352, 352, 357, 362, 384, 386, 389, 396, 396, 511, 521, 521, 532, 532, 538, 538, 566, 571, 581, 596, 600, 602, 620, 620, 629, 644, 687, 699, 699, 732, 732, 736, 747], "ζ = 1/3*": [113, 113, 131, 131, 140, 145, 145, 164, 164, 164, 176, 191, 235, 235, 236, 243, 279, 279, 298, 298, 326, 326, 342, 349, 358, 358, 383, 383, 403, 413, 514, 521, 529, 529, 538, 542, 542, 544, 549, 549, 628, 631, 631, 636, 636, 640, 640, 652, 691, 691, 716, 716, 729, 735], "ζ = 1/2": [68, 100, 101, 128, 139, 151, 154, 156, 171, 178, 180, 206, 215, 236, 264, 268, 268, 284, 303, 313, 313, 317, 327, 340, 344, 345, 398, 399, 402, 414, 514, 525, 533, 533, 535, 543, 543, 548, 548, 555, 616, 622, 631, 633, 635, 637, 655, 660, 686, 687, 715, 716, 735, 735]}, "(0, 0, ζ)": {"ζ = 0": [0, 0, 0, 102, 102, 141, 141, 147, 170, 170, 227, 238, 238, 243, 244, 246, 270, 270, 335, 340, 340, 342, 352, 352, 362, 384, 384, 389, 396, 396, 511, 511, 521, 521, 532, 532, 538, 538, 571, 576, 596, 600, 600, 602, 620, 620, 687, 687, 699, 699, 732, 732, 747, 747], "ζ = 1/4*": [33, 33, 51, 90, 90, 133, 148, 148, 167, 167, 231, 241, 242, 242, 245, 246, 265, 265, 332, 339, 342, 342, 351, 351, 369, 386, 386, 387, 394, 394, 512, 512, 519, 519, 534, 534, 538, 538, 572, 575, 597, 601, 603, 603, 617, 617, 689, 689, 698, 698, 732, 732, 747, 747], "ζ = 1/2": [64, 64, 64, 64, 98, 98, 160, 160, 160, 160, 239, 239, 244, 244, 253, 253, 253, 253, 334, 334, 346, 346, 346, 346, 380, 380, 390, 390, 390, 390, 515, 515, 515, 515, 536, 536, 536, 536, 573, 573, 600, 600, 610, 610, 610, 610, 694, 694, 694, 694, 732, 732, 747, 747]}}, "density_of_states": {"bin_width_cm-1": 40, "percent_of_modes": [0, 1, 5, 8, 7, 5, 6, 5, 9, 6, 3, 0, 3, 14, 1, 11, 3, 7, 5]}, "mean_frequency_cm-1": 412, "mean_frequency_by_element_cm-1": {"Y": 171, "Co": 352, "Te": 263, "O": 486}, "debye_temperature_of_the_mean_frequency_K": 790, "widest_gap_cm-1": 96, "branch_groups": [{"branches": 30, "range_cm-1": [0, 415], "kinetic_energy_percent": {"O": 48, "Y": 20, "Te": 17, "Co": 15}}, {"branches": 10, "range_cm-1": [511, 581], "kinetic_energy_percent": {"O": 87, "Co": 12}}, {"branches": 14, "range_cm-1": [596, 747], "kinetic_energy_percent": {"O": 92}}], "zero_point_energy_meV_per_atom": 76.5, "vibrational_free_energy_meV_per_atom": {"50 K": 76, "100 K": 75, "200 K": 69, "298 K": 55, "600 K": -19, "1000 K": -172}, "vibrational_entropy_J_per_K_mol_atoms": {"50 K": 0.8, "100 K": 3.4, "200 K": 9.9, "298 K": 16.1, "600 K": 30.5, "1000 K": 42.5}, "isochoric_heat_capacity_J_per_K_mol_atoms": {"50 K": 1.9, "100 K": 6.0, "200 K": 13.2, "298 K": 17.7, "600 K": 22.7, "1000 K": 24.1}, "isochoric_specific_heat_at_298_K_J_per_g_K": 0.43, "mean_on_site_force_constant_N_per_m": {"Y": 183, "Co": 516, "Te": 750, "O": 253}, "rms_displacement_along_one_axis_at_298_K_Å": {"Y": 0.067, "Co": 0.055, "Te": 0.053, "O": 0.074}, "rms_displacement_along_one_axis_at_0_K_Å": {"Y": 0.036, "Co": 0.033, "Te": 0.028, "O": 0.052}, "rms_displacement_by_axis_at_298_K_Å": {"Y": {"c": 0.059, "perpendicular to c": 0.07}, "Co": {"c": 0.061, "perpendicular to c": 0.051}, "Te": {"c": 0.059, "perpendicular to c": 0.05}, "O": {"c": 0.077, "perpendicular to c": 0.072}}}, "structure": {"cell": {"a": 5.005, "c": 9.824}, "sites": [["Y", "2b", 0, 0, 0], ["Co", "2c", "1/3", "2/3", 0.25], ["Te", "2d", "2/3", "1/3", 0.25], ["O", "12i", 0.0021, 0.3646, 0.1418]], "relaxed_in": "r²SCAN+U (U = 2.3 eV on Co)", "starting_structure": "a guess, made by putting other elements into another crystal's structure, and relaxing or resizing it with learned potentials"}, "ground_state": {"method": "r²SCAN+U", "program": "dft", "energy_above_hull_meV_per_atom": 0, "magnetic_order": "none"}, "notes_on_the_results": {"notes": ["The optical frequencies at Γ are without the shift of the longitudinal modes, which takes none above the highest.", "The zone's boundary is listed only where a wave doubles the cell. The softest mode there has 36% of its kinetic energy on Te, 26% on O, 21% on Y and 16% on Co, and moves the atoms mostly perpendicular to c."]}, "run_times": {"this_property": ["r²SCAN+U single point (18 atoms, 96 k-points): 15 s on 4 vCPUs (AMD EPYC).", "r²SCAN+U single point, 47 runs: from 10 s (18 atoms, 96 k-points) to 46 s (36 atoms, 48 k-points) on 16 vCPUs, summing to 17 min.", "r²SCAN+U DFPT permittivity and Born charges with their ground state (18 atoms, 48 k-points, further k-points of its own for the field's response): 17 s on 16 vCPUs (AMD EPYC).", "phonopy, phonon spectrum and thermal properties from given force constants (18 atoms): 5 s on 4 vCPUs (AMD EPYC).", "phonopy, phonon density of states from given force constants (18 atoms): 3 s on 4 vCPUs (AMD EPYC).", "phonopy, phonon dispersion from given force constants (18 atoms): 2 s on 4 vCPUs (AMD EPYC).", "Together these used 4.7 vCPU-hours."]}}